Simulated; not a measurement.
{"formula": "KHC2O4", "space_group": "P2_1/c", "property": "refractive index and optical absorption", "method": {"name": "r²SCAN+rVV10 by independent particles, moved to HSE06's gap, without excitons, local fields, phonons or spin–orbit coupling", "program": "dft", "known_error": "In our tests on 54 crystals with direct gaps over 1.2 eV, it missed the refractive index measured below the gap by 3% on average, while Abbe numbers were about a quarter too high, and absorption near the edge was often only half the measured."}, "notes": ["Local fields, which are strong in a molecule or a molecular ion, would lower the index most along its bonds, and can halve the birefringence, though they hardly changed a carbonate's.", "The remaining notes are on the crystal's structure and ground state.", "The gap in r²SCAN+rVV10 is typically 20 to 30% too narrow, by our tests."], "values": {"refractive_index_at_long_wavelengths": 1.57, "electronic_permittivity": 2.46, "refractive_index_at_589_nm": 1.58, "refractive_index_at_589_nm_by_polarisation": {"at 36° from c": 1.43, "at 45° from a": 1.59, "along b": 1.72}, "birefringence_at_long_wavelengths": 0.276, "birefringence_at_589_nm": 0.293, "abbe_number": 53, "onset_of_direct_absorption_at_1_per_μm_eV": 5.31, "onset_above_band_gap_eV": 0.64, "onset_of_direct_absorption_at_10_per_μm_eV": 6.09, "direct_absorption_at_589_nm_per_μm": 0, "efficiency_of_an_ideal_solar_cell_0.5_μm_thick_by_direct_absorption_percent": 0.0}, "structure": {"cell": {"a": 4.243, "b": 12.938, "c": 7.086, "beta": 98.37}, "sites": [["K", "4e", 0.2145, 0.0666, 0.2623], ["H", "4e", 0.1411, 0.7243, 0.9818], ["C", "4e", 0.3052, 0.155, 0.7189], ["C", "4e", 0.4125, 0.6748, 0.6198], ["O", "4e", 0.1359, 0.2326, 0.6657], ["O", "4e", 0.2709, 0.6025, 0.5348], ["O", "4e", 0.2713, 0.0652, 0.6572], ["O", "4e", 0.3437, 0.7277, 0.0864]], "relaxed_in": "r²SCAN+rVV10", "starting_structure": "a calculated one from the Materials Project"}, "ground_state": {"method": "r²SCAN+rVV10", "program": "dft", "energy_above_hull_meV_per_atom": 82, "magnetic_order": "none"}, "notes_on_the_results": {"notes": ["Every transition is moved up by 1.33 eV, which makes the least direct gap 4.74 eV, as in HSE06. The band gap in HSE06 is 4.67 eV, and without phonons nothing is absorbed between the two.", "The transition across r²SCAN+rVV10's least direct gap, at Γ, is forbidden or nearly so: its Kane energy 2|p|²/m is under 0.01 eV. The first transition at that point whose mean Kane energy is 1 eV or more lies 1.91 eV higher.", "Direct absorption that is under 1 per μm, but can still matter in a thick piece, begins at the least direct gap of 4.74 eV.", "Some polarisation reaches 1 per μm at 5.26 eV, and at 5.57 eV all of them do, a spread of 0.31 eV. The first polarisation lies at 23° from a and the last along b, 90° apart.", "Up to 12 eV, the mean ε₂, smoothed, has 5 peaks, of which the lowest in energy and the most prominent are 1.1 at 6.3 eV, 2.1 at 7.5 eV, 3.0 at 9.4 eV and 2.9 at 10.0 eV.", "The onsets share the error of HSE06's gap. In our tests on crystals other than halides to which it gave 4 to 6 eV, HSE06 missed 14 measured band gaps by 0.4 eV on average, nearly always too narrow, and 28 edges of absorption by as much, either way."]}, "run_times": {"this_property": ["HSE06 single point with band energies (32 atoms, 18 k-points, bands at 8 k-points): 30 s on 16 vCPUs (AMD EPYC).", "r²SCAN+rVV10 single point with independent-particle optics, 2 runs (32 atoms, 48 k-points): 19 s (1 k-point for the optics, 48 empty bands) and 7.9 min (87 empty bands) on 16 vCPUs (AMD EPYC).", "Together these used 2.3 vCPU-hours."]}}